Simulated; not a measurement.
{"formula": "MgNi2F6", "space_group": "P-31m", "property": "magnetic ground state among collinear orders", "method": {"name": "r²SCAN+U (U = 2.4 eV on Ni)", "program": "dft", "known_error": "On oxides and halides with a U in our tests, it told rightly whether a magnet has a net moment or is an antiferromagnet in 158 of 184, missed measured ordered moments by 0.3 μB on average, and gave an order to 10 of 11 that really have none. Its competing phases and elements may have used one too. Put on one zero, their energies agreed within 0.13 meV per atom in nine of ten, but about one magnetic run in fifty ended in another state."}, "notes": ["The moments are spins alone, and a site's is that within a sphere whose radius is about 0.4 of its atom's shortest bond.", "In our tests on five chlorides and bromides, the gap in r²SCAN with a U was up to 1.5 eV too narrow. We have tested no fluoride, whose gap may be several eV too narrow."], "caution": "Some of these results are doubtful; see the notes after them.", "structure": {"cell": {"a": 5.041, "c": 4.436}, "sites": [["Mg", "1a", 0, 0, 0], ["Ni", "2d", "1/3", "2/3", 0.5], ["F", "6k", 0.3305, 0, 0.2554]], "relaxed_in": "r²SCAN+U (U = 2.4 eV on Ni)", "starting_structure": "a calculated one from the Alexandria database"}, "values": {"magnetic_order": "antiferromagnetic", "kind_of_order_is_decided_in_this_method": false, "net_moment_μB_per_formula_unit": 0.0, "site_moments_μB": {"Ni": [1.75, -1.75], "F": [0.06, -0.06]}, "list_of_orders": [{"order": "the ground state's order (spins opposed in none of the Ni–Ni pairs at 2.91 Å, all at 4.44 Å and none at 5.82 Å)", "energy_meV_per_magnetic_atom": -0.4}, {"order": "parallel spins", "energy_meV_per_magnetic_atom": 0}, {"order": "spins opposed in 1/3 of the Ni–Ni pairs at 2.91 Å, none at 4.44 Å and all at 5.82 Å", "energy_meV_per_magnetic_atom": 0.9}, {"order": "spins opposed in 1/3 of the Ni–Ni pairs at 2.91 Å, all at 4.44 Å and all at 5.82 Å", "energy_meV_per_magnetic_atom": 1.0}, {"order": "spins opposed in all of the Ni–Ni pairs at 2.91 Å, all at 4.44 Å and all at 5.82 Å", "energy_meV_per_magnetic_atom": 3.5}]}, "ground_state": {"method": "r²SCAN+U", "program": "dft", "energy_above_hull_meV_per_atom": 28}, "notes_on_the_results": {"notes": ["By their coarse meshes of k-points, the list's energies can be several meV off.", "The magnetic order is undecided, since the lowest states are too close to rank with confidence. One of them has a net moment of 4.0 μB per formula unit, and the values are for another. Spins are parallel out to 2.91 Å, and opposed in all of the Ni–Ni pairs at 4.44 Å and in none at 5.04 Å. The spins form alternating (001) layers, 4.4 Å apart.", "This is the lowest state found from ten collinear starts. The list's distances and energies, per Ni, are from rougher runs with fewer k-points, on the structure relaxed from parallel spins. With the full k-points, and relaxed only where that promised a gain, this state lies 0.4 meV per Ni below parallel spins. Relaxing this order promised next to no gain, so its structure is the one to which the parallel start relaxed. The gap depends on the order: in r²SCAN+U and on the same k-points, another state, with a net moment of 4.0 μB per formula unit, has a gap that is 0.15 eV narrower. The list leaves out further states, from +1.1 up."]}}